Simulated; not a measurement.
{"formula": "C12H14Br2N2O4Zn", "space_group": "P-1", "property": "electric field gradients and quadrupole couplings", "method": {"name": "r²SCAN+rVV10", "program": "dft", "known_error": "In our tests on 74 crystals, 83 quadrupole couplings of various elements lay typically 10% from the measured ones, and within 25% four times in five, though small ones can be far off."}, "notes": ["The gradients are for atoms at rest. Vzz is the tensor's principal value of largest size. A coupling is the size of eQVzz/h, for the isotope's tabulated quadrupole moment Q (Stone, IAEA, INDC(NDS)-0833, 2021). A site's number counts its element's sites in the structure's order.", "Our tests had no ²H, and no ¹⁴N in a molecule. Where water or a CH₃, NH₃ or NH₄ group turns, a measured coupling is an average, and can be far smaller.", "The remaining notes are on the crystal's structure and ground state.", "In a crystal of molecules, the gap in r²SCAN+rVV10 was typically 35 to 45% narrower than by G₀W₀ in our tests."], "caution": "Some of these results are doubtful; see the notes after them.", "structure": {"cell": {"a": 7.123, "b": 8.049, "c": 14.244, "alpha": 72.4, "beta": 73.86, "gamma": 81.56}, "sites": [["N", "2i", 0.1173, 0.289, 0.3803], ["N", "2i", 0.2116, 0.6048, 0.0803], ["H", "2i", 0.0366, 0.053, 0.0786], ["H", "2i", 0.1447, 0.3126, 0.5161], ["H", "2i", 0.1186, 0.2351, 0.9708], ["H", "2i", 0.1019, 0.2536, 0.2448], ["H", "2i", 0.1774, 0.6059, 0.9405], ["H", "2i", 0.1957, 0.6598, 0.3983], ["H", "2i", 0.286, 0.0041, 0.5689], ["H", "2i", 0.2334, -0.0538, 0.2855], ["H", "2i", 0.2349, 0.0225, 0.9747], ["H", "2i", 0.2622, 0.6047, 0.2161], ["H", "2i", 0.3949, 0.5404, 0.4475], ["H", "2i", 0.4778, 0.7657, 0.8442], ["H", "2i", 0.4332, 0.2378, 0.867], ["H", "2i", 0.4442, 0.7079, 0.3317], ["Zn", "2i", 0.122, 0.4587, 0.7397], ["C", "2i", 0.17, 0.2237, 0.4694], ["C", "2i", 0.1435, 0.1906, 0.3155], ["C", "2i", 0.1622, 0.1115, 0.0205], ["C", "2i", 0.2476, 0.0553, 0.4966], ["C", "2i", 0.2192, 0.02, 0.3394], ["C", "2i", 0.2694, 0.6467, 0.9774], ["C", "2i", 0.2708, -0.0515, 0.432], ["C", "2i", 0.3169, 0.6471, 0.1342], ["C", "2i", 0.3421, 0.6674, 0.4061], ["C", "2i", 0.4354, 0.7336, 0.9263], ["C", "2i", 0.4516, 0.2223, 0.0197], ["C", "2i", 0.486, 0.7335, 0.0863], ["O", "2i", 0.0506, 0.517, 0.126], ["O", "2i", 0.0444, 0.4551, 0.3579], ["O", "2i", 0.3387, 0.7839, 0.4651], ["O", "2i", 0.2896, 0.1409, 0.0751], ["Br", "2i", 0.1802, 0.1599, 0.7458], ["Br", "2i", 0.3628, 0.6481, 0.7129]], "relaxed_in": "r²SCAN+rVV10", "starting_structure": "a measured one from the Crystallography Open Database"}, "values": {"sites": {"N1": {"Vzz_1e21_V_per_m2": 5.56, "asymmetry": 0.6, "isotope": "14N", "quadrupole_coupling_size_MHz": 2.75, "highest_NQR_line_MHz": 2.48}, "N2": {"Vzz_1e21_V_per_m2": 5.22, "asymmetry": 0.56, "isotope": "14N", "quadrupole_coupling_size_MHz": 2.58, "highest_NQR_line_MHz": 2.3}, "H1": {"Vzz_1e21_V_per_m2": 2.68, "asymmetry": 0.1, "isotope": "2H", "quadrupole_coupling_size_MHz": 0.185, "highest_NQR_line_MHz": 0.144}, "H2": {"Vzz_1e21_V_per_m2": 2.8, "asymmetry": 0.07, "isotope": "2H", "quadrupole_coupling_size_MHz": 0.194, "highest_NQR_line_MHz": 0.148}, "H3": {"Vzz_1e21_V_per_m2": 2.62, "asymmetry": 0.09, "isotope": "2H", "quadrupole_coupling_size_MHz": 0.181, "highest_NQR_line_MHz": 0.14}, "H4": {"Vzz_1e21_V_per_m2": 2.72, "asymmetry": 0.11, "isotope": "2H", "quadrupole_coupling_size_MHz": 0.188, "highest_NQR_line_MHz": 0.146}, "H5": {"Vzz_1e21_V_per_m2": 2.71, "asymmetry": 0.06, "isotope": "2H", "quadrupole_coupling_size_MHz": 0.187, "highest_NQR_line_MHz": 0.144}, "H6": {"Vzz_1e21_V_per_m2": 2.67, "asymmetry": 0.08, "isotope": "2H", "quadrupole_coupling_size_MHz": 0.184, "highest_NQR_line_MHz": 0.142}, "H7": {"Vzz_1e21_V_per_m2": 2.81, "asymmetry": 0.05, "isotope": "2H", "quadrupole_coupling_size_MHz": 0.194, "highest_NQR_line_MHz": 0.148}, "H8": {"Vzz_1e21_V_per_m2": 2.9, "asymmetry": 0.09, "isotope": "2H", "quadrupole_coupling_size_MHz": 0.201, "highest_NQR_line_MHz": 0.155}, "H9": {"Vzz_1e21_V_per_m2": 2.69, "asymmetry": 0.09, "isotope": "2H", "quadrupole_coupling_size_MHz": 0.186, "highest_NQR_line_MHz": 0.144}, "H10": {"Vzz_1e21_V_per_m2": 2.68, "asymmetry": 0.1, "isotope": "2H", "quadrupole_coupling_size_MHz": 0.185, "highest_NQR_line_MHz": 0.144}, "H11": {"Vzz_1e21_V_per_m2": 2.79, "asymmetry": 0.09, "isotope": "2H", "quadrupole_coupling_size_MHz": 0.193, "highest_NQR_line_MHz": 0.149}, "H12": {"Vzz_1e21_V_per_m2": 2.82, "asymmetry": 0.06, "isotope": "2H", "quadrupole_coupling_size_MHz": 0.195, "highest_NQR_line_MHz": 0.149}, "H13": {"Vzz_1e21_V_per_m2": 2.8, "asymmetry": 0.09, "isotope": "2H", "quadrupole_coupling_size_MHz": 0.194, "highest_NQR_line_MHz": 0.15}, "H14": {"Vzz_1e21_V_per_m2": 2.69, "asymmetry": 0.07, "isotope": "2H", "quadrupole_coupling_size_MHz": 0.186, "highest_NQR_line_MHz": 0.143}, "Zn": {"Vzz_1e21_V_per_m2": 1.96, "asymmetry": 0.84, "isotope": "67Zn", "quadrupole_coupling_size_MHz": 5.8, "highest_NQR_line_MHz": 1.57}, "C1": {"Vzz_1e21_V_per_m2": -3.04, "asymmetry": 0.22}, "C2": {"Vzz_1e21_V_per_m2": -2.99, "asymmetry": 0.27}, "C3": {"Vzz_1e21_V_per_m2": 4.99, "asymmetry": 0.13}, "C4": {"Vzz_1e21_V_per_m2": 2.47, "asymmetry": 0.27}, "C5": {"Vzz_1e21_V_per_m2": 2.01, "asymmetry": 0.25}, "C6": {"Vzz_1e21_V_per_m2": -3.17, "asymmetry": 0.26}, "C7": {"Vzz_1e21_V_per_m2": -3.46, "asymmetry": 0.26}, "C8": {"Vzz_1e21_V_per_m2": -3.04, "asymmetry": 0.3}, "C9": {"Vzz_1e21_V_per_m2": 4.89, "asymmetry": 0.03}, "C10": {"Vzz_1e21_V_per_m2": 2.52, "asymmetry": 0.28}, "C11": {"Vzz_1e21_V_per_m2": -3.48, "asymmetry": 0.19}, "C12": {"Vzz_1e21_V_per_m2": 2.04, "asymmetry": 0.32}, "O1": {"Vzz_1e21_V_per_m2": 26.9, "asymmetry": 0.19, "isotope": "17O", "quadrupole_coupling_size_MHz": 16.6, "highest_NQR_line_MHz": 4.96}, "O2": {"Vzz_1e21_V_per_m2": 26.8, "asymmetry": 0.14, "isotope": "17O", "quadrupole_coupling_size_MHz": 16.6, "highest_NQR_line_MHz": 4.96}, "O3": {"Vzz_1e21_V_per_m2": 16.8, "asymmetry": 0.54, "isotope": "17O", "quadrupole_coupling_size_MHz": 10.4, "highest_NQR_line_MHz": 2.97}, "O4": {"Vzz_1e21_V_per_m2": 16.7, "asymmetry": 0.61, "isotope": "17O", "quadrupole_coupling_size_MHz": 10.3, "highest_NQR_line_MHz": 2.91}, "Br1": {"Vzz_1e21_V_per_m2": 24.1, "asymmetry": 0.05, "Vzz_axis": "towards a neighbouring Zn", "isotope": "79Br", "quadrupole_coupling_size_MHz": 180, "highest_NQR_line_MHz": 89.9}, "Br2": {"Vzz_1e21_V_per_m2": 27.2, "asymmetry": 0.13, "Vzz_axis": "towards a neighbouring Zn", "isotope": "79Br", "quadrupole_coupling_size_MHz": 203, "highest_NQR_line_MHz": 102}}}, "ground_state": {"method": "r²SCAN+rVV10", "program": "dft", "energy_above_hull_meV_per_atom": 327, "magnetic_order": "none"}, "notes_on_the_results": {"notes": ["By Löwdin's projections, Br1's p orbital along the axis of Vzz holds 1.77 electrons, and the two across it 1.95 each on average; Br2's p orbital along the axis of Vzz holds 1.76 electrons, and the two across it 1.96 each on average. These counts move charge from anions to cations, so they compare only between sites with like neighbours, and to about 0.03 electron. In our tests an imbalance of under 0.2 electron followed the gradient poorly.", "Where the asymmetry is near 1, Vzz's sign and axis say little.", "The remaining notes are on the crystal's structure and ground state.", "The crystal's relaxation moved far from the starting structure.", "Its volume ends 9% smaller than in the measured structure from which it began. The calculation leaves out thermal and zero-point expansion."]}, "run_times": {"this_property": ["r²SCAN+rVV10 single point with electric field gradients (70 atoms, 72 k-points): 53 s on 16 vCPUs (Intel Xeon).", "r²SCAN+rVV10 single point (70 atoms, 72 k-points): 58 s on 16 vCPUs (Intel Xeon).", "Together these used 30 vCPU-minutes."]}}